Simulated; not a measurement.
{"material": "amorphous Si₃N₄", "defect": "Y in place of Si", "method": "These results are calculated by density functional theory, in the hybrid HSE06 unless a key names another functional. The film is modelled by 6 periodic cells, with no surface, which were chosen from 32 for a low energy, a wide gap and few dangling bonds. First learned NEP potentials quenched them from the melt at about 20 K/ps and a chosen density, with springs against gas molecules, and the learned PET-MAD-S 1.6 annealed those. r²SCAN then aged each by keeping whichever of over 100 local disturbances lowered it, and r²SCAN+rVV10 relaxed it to zero stress. Plain r²SCAN then relaxed its atoms once more. Each site is a random Si atom of a cell. The film only relaxes about the defect, and isn't melted or annealed with it, so an impurity that was there during growth may be bonded otherwise. Our plane-wave PAW DFT code relaxed each charge at fixed volume and spin, first in r²SCAN (500 eV) from distorted starts and from the neighbouring charges' structures, and then in HSE06 (450 eV) from the best of those, at Γ. Spin–orbit coupling and zero-point motion are left out. Charged cells have Kumagai and Oba's correction, and vertical levels that of Gake et al., both in our own code, with the film's dielectric constants from perturbation theory in r²SCAN, at Γ in one to three of its cells.", "known_error": "In our tests, mostly on vacancies, H and main-group guests in oxides and nitrides, a site's thermodynamic level in HSE06 moved by 0.05 eV in VASP at the same structures (root mean square), by 0.2 in a cell four times as large, and by 0.2 with 60% more starts, which moved a mean of six sites by 0.1. Most hardly moved, and a few by 1 eV or more. Those starts moved HSE06's vertical levels by 0.4 eV, and formation energies in both HSE06 and r²SCAN by 0.2, apart from two sites in Si₃N₄. Where we compared them, HSE06's gaps of such cells lay from about 1.5 eV under measured ones (SiO₂ and AlN) to about 1 over (Nb₂O₅), so whether a level near an edge is in a real film's gap isn't settled.", "check_against_measurements": "We found no measured level of an identified defect in an amorphous nitride. In HSE06, eleven vertical levels in amorphous oxides were 0.9 eV from measured absorption, photoemission and detrapping energies (root mean square), which misses our bar of 0.6, though an absorption also has the attraction that these leave out. The error in a change was 1.2 eV, against 2.1 for predicting none. HSE06's thermodynamic levels in two silicate glasses failed against redox potentials in melts: under 80% of pairs were in order, and changes were worse than predicting none. A melt compensates each charge and these cells don't, and the errors follow the defect's charge, by about 1 eV for each unit.", "definitions": "A level is the Fermi level at which two relaxed charges are equal in energy, whatever barrier lies between them. A vertical level keeps the atoms of its first charge, and has no attraction between electron and hole. Each method's edges are its own highest filled and lowest empty levels of the same cell with nothing added. They can be tail states, and they and the film's own traps can lie on the miscoordinated atoms that a fast quench leaves. U is the level at which a charge gains an electron less that at which it loses one. It is given only at sites where every carrier is on or beside the defect, and the spin on the Y changes in both steps with no bond between anions made or broken, so its mean needn't be the difference of the mean levels. A carrier counts as spread if under about half of it lies in a sphere of 15 atoms' volume. So small a cell can't hold a shallow, hydrogen-like state. A state with no unpaired electron is spin-restricted. Each method has its own state of each charge, which is the lowest that it found, except that one with a spread carrier has to be 0.7 eV lower to count, and one with a carrier trapped elsewhere 0.5 eV. Charges that weren't tried can be lower, as the film itself can trap further carriers. A bond is any contact within 0.45 Å of the covalent radii's sum that no third atom bridges at over 80°. Formation energies have the Fermi level at the method's own valence edge, and exchange atoms with hcp Y and Si. They leave out what the glass itself gained, where undoing the defect shows a gain. If the Y held all the change, its formal valence would be the charge plus 4. An atom's spin or share is that in its Voronoi cell.", "charges_tried": ["0", "−1"], "site": "5 of 6", "place_angstrom": [8.31, 1.43, 9.26], "bonds_of_the_Si_that_was_there_in_r2scan": "N at 1.67, N at 1.78, N at 1.82, N at 1.84 Å", "the_host_cells_atoms_by_number_of_bonds_in_r2scan": {"N": {"3": 62, "4": 2}, "Si": {"4": 46, "5": 2}}, "structure_before_relaxing_made_from_the_r2scan_host": {"lattice_angstrom": [[10.525, -0.231, 0.111], [-0.231, 10.888, -0.115], [0.111, -0.115, 10.634]], "positions_angstrom": {"N1": [6.14, 2.13, 5.63], "N2": [4.15, 8.65, 9.41], "N3": [0.0, 9.87, 6.11], "N4": [9.1, 1.1, 1.69], "N5": [2.66, 4.14, 2.03], "N6": [0.7, 3.73, 5.88], "N7": [0.6, 5.98, 2.21], "N8": [2.1, 9.37, 7.78], "N9": [10.3, 8.04, 4.06], "N10": [5.44, 8.87, 4.57], "N11": [0.12, 5.37, 7.87], "N12": [2.52, 6.54, 8.42], "N13": [10.25, 6.74, 10.46], "N14": [2.95, 8.1, 3.12], "N15": [2.86, 10.4, 5.28], "N16": [4.92, 2.4, 8.09], "N17": [0.61, 7.28, 6.35], "N18": [9.26, -0.08, 9.71], "N19": [9.66, 2.34, 9.97], "N20": [4.09, 3.38, 10.2], "N21": [3.01, 10.22, 1.38], "N22": [3.93, 6.18, 0.25], "N23": [1.98, 7.76, 0.43], "N24": [7.97, 9.68, 3.12], "N25": [8.22, 8.2, 5.68], "N26": [0.35, 0.19, 3.72], "N27": [6.12, 10.61, 1.55], "N28": [1.26, 1.12, 6.49], "N29": [5.15, 4.62, 6.05], "N30": [10.47, 2.83, 3.38], "N31": [7.03, 5.16, 3.85], "N32": [1.1, 1.26, 0.99], "N33": [8.49, 5.02, 9.68], "N34": [3.44, 2.35, 5.84], "N35": [2.41, 1.85, 3.49], "N36": [1.78, 5.57, 4.56], "N37": [8.13, 8.81, 0.47], "N38": [6.83, 9.54, 8.66], "N39": [6.42, 5.4, 0.99], "N40": [5.69, 7.95, 1.97], "N41": [5.95, 7.3, 7.39], "N42": [8.55, 3.98, 1.61], "N43": [3.24, 7.78, 5.89], "N44": [8.38, 3.35, 5.62], "N45": [6.32, 7.19, 10.03], "N46": [8.67, 6.76, 2.26], "N47": [4.72, 10.14, 7.23], "N48": [7.15, 2.58, 10.06], "N49": [4.84, 0.74, 3.73], "N50": [4.03, 1.66, 1.36], "N51": [7.44, 1.88, 3.26], "N52": [3.21, 0.65, 9.47], "N53": [7.64, 5.71, 6.67], "N54": [7.04, 10.66, 5.75], "N55": [5.97, 4.81, 8.76], "N56": [2.23, 3.36, 8.13], "N57": [9.67, 5.49, 4.77], "N58": [7.55, 1.21, 7.78], "N59": [4.93, 3.42, 3.47], "N60": [4.44, 6.27, 3.86], "N61": [1.66, 4.91, 10.36], "N62": [8.75, 7.65, 8.43], "N63": [0.15, 9.09, 1.59], "N64": [9.34, 1.27, 5.51], "Si65": [6.0, 5.54, 7.22], "Si66": [1.6, 10.38, 6.49], "Si67": [8.34, 9.19, 9.41], "Si68": [9.95, 9.41, 3.14], "Si69": [3.11, 4.68, 0.42], "Si70": [2.07, 8.8, 1.75], "Si71": [3.39, 1.04, 4.69], "Si72": [2.76, 0.76, 0.57], "Si73": [5.68, 3.25, 9.38], "Si74": [6.94, 5.61, 9.91], "Si75": [6.44, 10.62, 7.35], "Si76": [1.4, 4.75, 3.05], "Si77": [4.68, 0.23, 2.08], "Si78": [8.56, 3.54, 10.53], "Si79": [7.62, 5.35, 2.2], "Si80": [7.73, 0.42, 2.46], "Si81": [0.03, 0.45, 5.46], "Si82": [3.52, 10.02, 8.53], "Si83": [10.05, 1.04, 0.24], "Si84": [0.92, 6.4, 0.55], "Si85": [4.72, 7.88, 3.34], "Si86": [3.43, 2.38, 8.95], "Si87": [5.4, 6.75, 0.8], "Si88": [5.9, 2.08, 3.99], "Si89": [7.67, 7.37, 7.05], "Si90": [4.92, 2.91, 6.47], "Si91": [7.75, 1.63, 6.09], "Si92": [7.14, 9.31, 4.81], "Si93": [3.21, 7.25, 9.87], "Si94": [9.61, 6.15, 8.97], "Si95": [9.91, 2.84, 5.18], "Si96": [3.59, 2.8, 2.58], "Si97": [9.41, 7.81, 1.01], "Si98": [4.15, 9.3, 5.74], "Si99": [8.1, 4.95, 5.23], "Si100": [0.47, 5.53, 5.91], "Si101": [5.34, 4.91, 4.3], "Si102": [8.87, 2.61, 2.54], "Si103": [2.08, 7.7, 7.17], "Si104": [0.91, 1.52, 2.78], "Si105": [9.96, 6.51, 3.39], "Si106": [2.89, 6.87, 4.43], "Si107": [6.92, 9.07, 1.65], "Si108": [1.61, 4.97, 8.63], "Si109": [10.02, 8.13, 5.72], "Si110": [5.72, 8.21, 8.82], "Si111": [1.89, 2.71, 6.55], "Y112": [8.31, 1.43, 9.26]}}, "gap_in_hse06_ev": 4.1, "gap_in_r2scan_ev": 3.12, "levels": [{"charges": "0/−1", "above_valence_edge_in_hse06_ev": 0.89, "below_conduction_edge_in_hse06_ev": 3.22, "above_valence_edge_in_r2scan_ev": 0.39, "notes_on_hse06": ["Here the spin changes on the atoms beside the Y, and hardly on the Y itself."]}], "vertical_levels": [{"from_charge": "0", "to_charge": "−1", "above_valence_edge_in_hse06_ev": 1.79, "below_conduction_edge_in_hse06_ev": 2.31}], "states_in_hse06": [{"charge": "0", "unpaired_electrons": 1, "carriers": "on or beside the defect", "lowest_of_the_charges_tried_at_fermi_levels": "below 0.89 eV", "formation_energy_in_r2scan_ev": 0.07, "bonds_of_the_added_Y": "N at 2.16, N at 2.25, N at 2.38, N at 2.41, N at 2.50, N at 2.79, N at 2.81 Å", "atoms_with_most_spin": [{"atom": "N58", "spin": 0.72, "from_the_added_atom_angstrom": 2.2, "bonds": "Si at 1.76, Si at 1.79, Y at 2.25 Å"}, {"atom": "N54", "spin": 0.12, "from_the_added_atom_angstrom": 4.3, "bonds": "Si at 1.67, Si at 1.68, Si at 1.99 Å"}], "unpaired_electrons_tried_in_either_method": [1], "starts": {"HSE06": 3, "r²SCAN": 8}, "largest_force_ev_per_angstrom": 0.014, "relaxed_positions_of_atoms_that_moved_over_0.15_angstrom": {"N18": [9.67, -0.4, 9.78], "N19": [9.57, 2.25, 10.12], "N48": [6.92, 2.89, 10.26], "N58": [7.35, 1.26, 7.77], "Si67": [8.54, 9.1, 9.4], "Si73": [5.58, 3.41, 9.4], "Y112": [7.63, 0.87, 9.97]}}, {"charge": "−1", "unpaired_electrons": 0, "lowest_of_the_charges_tried_at_fermi_levels": "above 0.89 eV", "formation_energy_in_r2scan_ev": 0.46, "correction_included_in_hse06_ev": 0.08, "bonds_of_the_added_Y": "N at 2.10, N at 2.19, N at 2.37, N at 2.43, N at 2.50, N at 2.95, N at 2.96 Å", "unpaired_electrons_tried_in_either_method": [0], "starts": {"HSE06": 1, "r²SCAN": 6}, "largest_force_ev_per_angstrom": 0.011, "relaxed_positions_of_atoms_that_moved_over_0.15_angstrom": {"N18": [9.69, -0.41, 9.81], "N19": [9.58, 2.26, 10.14], "N48": [6.9, 2.92, 10.29], "N58": [7.37, 1.24, 7.78], "Si67": [8.54, 9.1, 9.41], "Si73": [5.57, 3.39, 9.4], "Y112": [7.66, 0.92, 9.83]}}]}